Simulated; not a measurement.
{"formula": "Ba2P2TeO9", "space_group": "P-1", "property": "lattice thermal conductivity", "of": {"temperature_K": 600}, "method": {"name": "the phonons' Boltzmann equation with three-phonon, four-phonon and isotope scattering, and wave-like tunnelling between branches, on forces from r²SCAN", "program": "The DFT code, phono3py 4.13 and FourPhonon 1.3, with our own scripts for the force constants", "known_error": "In our test of r²SCAN near 300 K on 7 crystals with such strongly damped phonons, it was typically a factor of 1.4 from the measured value, and mostly too low."}, "notes": ["The crystal is taken as perfectly ordered, and any mixing of its elements on one kind of site, as in a solid solution, would usually lower the conductivity, and greatly if their masses differ widely.", "The conductivity is a mean over directions, for the perfect lattice as it is at 0 K, whether or not that survives to this temperature.", "The force constants were fitted to the forces in 142 randomly displaced supercells, with Born charges found by perturbation theory with r²SCAN.", "The strongest bonds set the cubic forces' share, which says little of a loosely held atom.", "The carriers' medians are weighted by the heat that each mode carries, and that of the free path needn't be the product of the other two. These medians follow whichever modes still carry the heat, so more scattering can raise them.", "Branches are counted from the lowest at each wavevector.", "The phonons' mesh has 175 wavevectors, and a listed mode's share of the heat is that of all its equivalent wavevectors together. The modes nearest Γ also stand for the longer waves that the mesh misses, so their shares, and those of the lowest frequencies, depend on the mesh. The four-phonon rates are sampled at random, so the lifetime and share of a mode that is scattered mostly that way can be far off.", "Tunnelling between branches is in the conductivity, and is left out of the shares of the heat and of the medians.", "An element's sites are numbered in the order in which the structure lists them.", "Wavevectors q are in the reciprocal axes of the conventional cell.", "The values leave out spin–orbit coupling.", "The remaining notes are on the crystal's structure and ground state.", "The gap in r²SCAN is typically 20 to 30% too narrow, by our tests."], "caution": "Some of these results are doubtful; see the notes after them.", "values": {"conductivity_W_per_m_K": 0.91, "conductivity_by_axis_W_per_m_K": {"a": 0.85, "b": 1.0, "c": 0.95}, "principal_conductivities_W_per_m_K": [0.71, 0.98, 1.0], "isotopically_pure_conductivity_W_per_m_K": 0.91, "conductivity_in_100_nm_grains_W_per_m_K": 0.84, "conductivity_by_axis_within_one_100_nm_grain_W_per_m_K": {"a": 0.77, "b": 0.95, "c": 0.86}, "frequency_below_which_heat_is_carried_in_100_nm_grains_cm-1": {"50%": 39, "90%": 234}, "percent_of_heat_by_the_lowest_three_branches_in_100_nm_grains": 73, "lattice_thermal_diffusivity_mm2_per_s": 0.38, "isochoric_heat_capacity_MJ_per_m3_K": 2.39, "heat_carriers": {"median_free_path_nm": 9.5, "median_speed_km_per_s": 2.4, "median_lifetime_ps": 3.2, "percent_of_heat_capacity_that_carries_half_the_heat": 0.41}, "frequency_below_which_heat_is_carried_cm-1": {"50%": 36, "90%": 181}, "percent_of_heat_by_frequency_cm-1": {"0 to 50": 71, "50 to 100": 15, "100 to 150": 3, "150 to 200": 2, "200 to 250": 1, "250 to 300": 1, "300 to 350": 1, "350 to 400": 0, "400 to 450": 1, "450 to 500": 0, "over 500": 5}, "percent_of_heat_by_branch": {"1": 31, "2": 28, "3": 17, "4": 2, "5": 1, "6": 1, "7 to 84": 19}, "modes_that_carry_the_most_heat": [{"branch": 1, "at": "q = (0, 0, 1/5)", "equivalent_wavevectors": 2, "frequency_cm-1": 19, "speed_km_per_s": 3.0, "lifetime_ps": 17, "percent_of_heat": 5.8}, {"branch": 2, "at": "q = (1/7, 0, 0)", "equivalent_wavevectors": 2, "frequency_cm-1": 18, "speed_km_per_s": 2.6, "lifetime_ps": 20, "percent_of_heat": 4.8}, {"branch": 2, "at": "q = (0, 0, 1/5)", "equivalent_wavevectors": 2, "frequency_cm-1": 20, "speed_km_per_s": 2.7, "lifetime_ps": 12, "percent_of_heat": 3.5}, {"branch": 3, "at": "q = (1/7, 0, 0)", "equivalent_wavevectors": 2, "frequency_cm-1": 31, "speed_km_per_s": 4.2, "lifetime_ps": 5.6, "percent_of_heat": 3.3}, {"branch": 1, "at": "q = (1/7, 0, 0)", "equivalent_wavevectors": 2, "frequency_cm-1": 13, "speed_km_per_s": 2.4, "lifetime_ps": 16, "percent_of_heat": 3.2}, {"branch": 3, "at": "q = (0, 0, 1/5)", "equivalent_wavevectors": 2, "frequency_cm-1": 33, "speed_km_per_s": 4.1, "lifetime_ps": 4.7, "percent_of_heat": 3.1}, {"branch": 2, "at": "q = (0, 1/5, 0)", "equivalent_wavevectors": 2, "frequency_cm-1": 28, "speed_km_per_s": 3.2, "lifetime_ps": 4.8, "percent_of_heat": 2.2}, {"branch": 2, "at": "q = (1/7, 1/5, 0)", "equivalent_wavevectors": 2, "frequency_cm-1": 30, "speed_km_per_s": 2.8, "lifetime_ps": 6.2, "percent_of_heat": 2.1}], "heat_capacity_weighted_anharmonic_linewidth_percent_of_frequency": 8.0, "that_linewidth_without_four_phonon_scattering_percent": 4.3, "cubic_forces_at_classical_thermal_displacements_percent_of_harmonic": 19, "four_phonon_percent_of_heat_carrying_phonons_scattering": 34, "tunnelling_percent_of_conductivity": 46}, "structure": {"cell": {"a": 6.955, "b": 7.407, "c": 8.934, "alpha": 76.84, "beta": 80.1, "gamma": 75.66}, "sites": [["Ba", "2i", 0.1027, 0.3834, 0.2434], ["Ba", "2i", 0.3673, 0.8052, 0.4173], ["P", "2i", 0.1381, 0.1213, 0.6463], ["P", "2i", 0.3775, 0.5193, 0.8172], ["Te", "2i", 0.3525, 0.8883, 0.9555], ["O", "2i", 0.0366, 0.7083, 0.3494], ["O", "2i", 0.0687, 0.9352, 0.6745], ["O", "2i", 0.199, 0.5261, 0.94], ["O", "2i", 0.2767, 0.1104, 0.7763], ["O", "2i", 0.2799, 0.149, 0.4942], ["O", "2i", 0.3302, 0.5211, 0.6568], ["O", "2i", 0.3792, 0.0726, 0.0998], ["O", "2i", 0.4476, 0.6544, 0.1439], ["O", "2i", 0.4688, 0.6999, 0.8051]], "relaxed_in": "r²SCAN", "starting_structure": "a calculated one from the Materials Project"}, "ground_state": {"method": "r²SCAN", "program": "dft", "energy_above_hull_meV_per_atom": 0, "magnetic_order": "none"}, "notes_on_the_results": {"notes": ["The direction of the lowest principal value lies 32° from the normal to b and c.", "The conductivity would be 36% higher without four-phonon scattering, and unchanged in the relaxation-time approximation.", "Our own correction for the longest sound waves, which phono3py's mesh samples poorly, gives 11% of the conductivity.", "The grains' walls are taken to scatter every phonon. The conductivity in grains includes 0.42 W/(m K) of tunnelling, which was calculated again with the walls' scattering added to the modes' widths. The values by axis within one grain include tunnelling.", "Tunnelling isn't calculated again for the mean values without four-phonon scattering and with one isotope of each element, but is held at 0.42 W/(m K).", "By the fitted force constants, the lowest optical mode at Γ is 59 cm⁻¹, with 44% of its kinetic energy on O (21% on O1), 41% on Ba (26% on Ba2 and 15% on Ba1) and 11% on Te; and the lowest mode of the waves that double the cell, at q = (1/2, 0, 0), is 35 cm⁻¹, moving the atoms mostly along b, with 39% of its kinetic energy on Te, 32% on O, 17% on Ba (15% on Ba2) and 12% on P. Under 40 cm⁻¹ the fit can be off by tens of cm⁻¹, and can hide a weak instability. A mode can be low because its atoms are heavy, so these shares needn't show which atom is held most loosely.", "At 600 K its phonons are strongly damped. Heat then also shifts their frequencies, which is left out, and can change the value by a third or more.", "A separate calculation of its harmonic spectrum, by frozen waves, found no imaginary mode at its own wavevectors."]}, "run_times": {"this_property": ["Drawing of randomly displaced supercells: 6 s on 4 vCPUs (AMD EPYC).", "r²SCAN single point, 140 runs: from 8 s (84 atoms, 4 k-points) to 43 s (140 atoms, 6 k-points) on 16 vCPUs, summing to 42 min.", "r²SCAN single point, 6 runs (84 atoms, 2 k-points): 15 to 30 s each on 4 vCPUs (AMD EPYC), summing to 2.6 min.", "r²SCAN DFPT permittivity and Born charges with their ground state (28 atoms, 24 k-points, further k-points of its own for the field's response): 32 s on 16 vCPUs (AMD EPYC).", "phono3py and FourPhonon, phonon Boltzmann transport with three-phonon scattering and randomly sampled four-phonon processes, after a fit of force constants to given forces (28 atoms, 175 three-phonon q-points): 17 min on 32 vCPUs (AMD EPYC).", "Together these used 21 vCPU-hours."]}}